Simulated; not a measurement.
{"formula": "La4O4BrCl3", "space_group": "P4mm", "property": "relaxed structure and formation energy", "method": {"name": "r²SCAN", "program": "dft", "known_error": "On oxides and halides in our tests, it missed measured formation enthalpies by 0.07 eV per atom and volumes by 1% on average. Its competing phases and elements may have used any of our builds. Put on one zero, their energies agreed within 0.13 meV per atom in nine of ten, but about one magnetic run in fifty ended in another state."}, "notes": ["A learned potential took the relaxation's first steps, and DFT finished it. No distortion of lower symmetry was looked for, except any that an order of spins or orbitals brings, so the crystal may be unstable against one.", "The hull is built from a list of measured and predicted phases of these elements, in the same method. Most of those were relaxed by a learned potential and then loosely by DFT, which in a few left the potential's cell as it was.", "A label such as La1 counts that element's sites, in the structure's order.", "Our list of phases has no other structure of this formula, so none was compared.", "The relaxed crystal is itself among the listed phases, one from the Materials Project.", "The gap in r²SCAN is typically 20 to 30% too narrow, by our tests."], "values": {"formation_energy_eV_per_atom": -3.454, "energy_above_hull_meV_per_atom": 3, "cohesive_energy_eV_per_atom": 6.15, "band_gap_eV": 4.46, "gap_is_direct": true, "least_direct_gap_eV": 4.46, "density_g_per_cm3": 5.52, "volume_Å3_per_atom": 20.18, "magnetic_order": "none", "dimensions_of_bonding": 3, "is_polar": true, "nearest_neighbours_Å": {"La–O": 2.38, "La–Cl": 3.15, "La–Br": 3.29}, "neighbours": {"La1": "4 O at 2.39 Å, 4 Cl at 3.22 Å and 1 Br at 3.36 Å [1 more Cl at 3.78 Å]", "La2 and La3": "4 O at 2.38 to 2.40 Å and 5 Cl at 3.15 to 3.22 Å [more Cl from 3.77 Å]", "La4": "4 O at 2.39 Å, 4 Br at 3.29 Å and 1 Cl at 3.53 Å [1 more Cl at 3.75 Å]", "O1 and O2": "4 La at 2.38 to 2.40 Å", "Br": "5 La (4 at 3.29 and 1 at 3.36 Å)", "Cl1 and Cl2": "5 La at 3.15 to 3.22 Å", "Cl3": "5 La (4 at 3.22 and 1 at 3.53 Å)"}, "shortest_distances_of_other_pairs_Å": {"La–La": 3.79}, "lowest_mixture_of_other_formulas": [{"formula": "LaOCl", "space_group": "P4/nmm", "share_of_atoms": 0.75, "formation_energy_eV_per_atom": -3.51, "structure_is_from": "the Materials Project"}, {"formula": "LaOBr", "space_group": "P4/nmm", "share_of_atoms": 0.25, "formation_energy_eV_per_atom": -3.295, "structure_is_from": "the Materials Project"}], "energy_above_that_mixture_meV_per_atom": 3}, "structure": {"cell": {"a": 4.124, "c": 14.239}, "sites": [["La", "1a", 0, 0, 0], ["La", "1a", 0, 0, 0.4871], ["La", "1b", 0.5, 0.5, 0.1696], ["La", "1b", 0.5, 0.5, 0.6571], ["O", "2c", 0.5, 0, 0.0855], ["O", "2c", 0.5, 0, 0.5727], ["Br", "1a", 0, 0, 0.7639], ["Cl", "1a", 0, 0, 0.2656], ["Cl", "1b", 0.5, 0.5, 0.3938], ["Cl", "1b", 0.5, 0.5, 0.9049]], "relaxed_in": "r²SCAN", "before_relaxation": {"source": "a calculated one from the Materials Project", "space_group": "P4mm", "cell": {"a": 4.133, "c": 14.336}, "sites": [["La", "1a", 0, 0, 0], ["La", "1a", 0, 0, 0.4956], ["La", "1b", 0.5, 0.5, 0.1686], ["La", "1b", 0.5, 0.5, 0.6643], ["O", "2c", 0.5, 0, 0.0843], ["O", "2c", 0.5, 0, 0.5804], ["Br", "1a", 0, 0, 0.7687], ["Cl", "1a", 0, 0, 0.2663], ["Cl", "1b", 0.5, 0.5, 0.3992], ["Cl", "1b", 0.5, 0.5, 0.9023]]}}, "notes_on_the_results": {"notes": ["Through its 4 O, 1 Br and 4 Cl, La1 shares faces with 4 La, edges with 8 La, and corners with 4 La. Through their 4 O and 5 Cl, La2 and La3 each share faces with 4 La, edges with 8 La, and corners with 4 La. Through its 4 O, 4 Br and 1 Cl, La4 shares faces with 4 La, edges with 8 La, and corners with 4 La.", "The formation energy is relative to double hcp La, O₂ molecules, solid Br₂ and Cl₂ molecules.", "No moments survive from a start with parallel spins.", "The band gap is direct, at Γ."]}, "run_times": {"relaxation_and_ground_state": ["r²SCAN single point, 2 runs (12 atoms): 24 s (36 k-points, spin-polarised) and 24 s (243 k-points) on 4 vCPUs (Intel Xeon).", "r²SCAN relaxation (12 atoms, 36 k-points, 6 steps): 22 s on 4 vCPUs (Intel Xeon).", "r²SCAN single point with band energies, 2 runs (12 atoms, 36 k-points): 12 s (bands at 3 k-points) and 43 s (bands at 42 k-points) on 4 vCPUs (Intel Xeon).", "Together these used 8.3 vCPU-minutes."]}}